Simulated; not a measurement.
{"formula": "Cu10Co4MnSn5S20", "space_group": "I-4", "property": "effective masses", "method": {"name": "r²SCAN without spin–orbit coupling or phonons, as the bare bands' conductivity masses, averaged over each edge's carriers at 300 K", "program": "The DFT code and BoltzTraP2 26.3.1", "known_error": "We have no test on magnets, whose masses depend strongly on the functional."}, "notes": ["A carrier's mass is the harmonic mean over directions.", "The distance to the next band is the least at one k-point, among the states within 0.1 eV of the edge.", "The moments are held in their order, which a real crystal may have lost at 300 K. Another order, even of nearly the same energy, can halve or double a heavy mass.", "Values are capped at 50 mₑ. A heavier mass is only rough, and the interpolation's noise can make it far too light.", "The calculated cell is nearly 10 copies of a smaller one. That folds the bands, so the next band can be the same one, brought from another wavevector.", "The remaining notes are on the crystal's structure and ground state.", "r²SCAN can choose the wrong magnetic order, or give one to a crystal that really has none."], "caution": "Some of these results are doubtful; see the notes after them.", "structure": {"cell": {"a": 5.385, "c": 54.029}, "sites": [["Cu", "2a", 0, 0, 0], ["Cu", "2c", 0, 0.5, 0.25], ["Cu", "4e", 0, 0, 0.2003], ["Cu", "4e", 0, 0, 0.3987], ["Cu", "4f", 0, 0.5, 0.0515], ["Cu", "4f", 0, 0.5, 0.6507], ["Co", "4e", 0, 0, 0.101], ["Co", "4e", 0, 0, 0.2996], ["Mn", "2b", 0, 0, 0.5], ["Sn", "2d", 0, 0.5, 0.75], ["Sn", "4f", 0, 0.5, 0.1507], ["Sn", "4f", 0, 0.5, 0.5514], ["S", "8g", 0.2309, 0.2535, 0.0254], ["S", "8g", 0.2371, 0.7391, 0.2761], ["S", "8g", 0.2369, 0.7392, 0.6768], ["S", "8g", 0.2367, 0.7397, 0.8754], ["S", "8g", 0.2384, 0.7383, 0.0776]], "relaxed_in": "r²SCAN", "starting_structure": "a calculated one from the Materials Project"}, "values": {"electron_mass_mₑ": 1.0, "electron_masses_by_direction_mₑ": {"in the ab plane": 0.66, "along c": "over 50"}, "electron_density_of_states_mass_mₑ": 1.1, "effective_density_of_conduction_states_at_300_K_per_cm3": 2.8e+19, "distance_to_the_next_conduction_band_of_its_spin_eV": 0.01, "hole_mass_mₑ": 2.2, "hole_masses_by_direction_mₑ": {"in the ab plane": 1.5, "along c": "over 50"}, "hole_density_of_states_mass_mₑ": 3.1, "effective_density_of_valence_states_at_300_K_per_cm3": 1.4e+20, "distance_to_the_next_valence_band_of_its_spin_eV": 0.0}, "ground_state": {"method": "r²SCAN", "program": "dft", "energy_above_hull_meV_per_atom": 0, "magnetic_order": "antiferromagnetic"}, "notes_on_the_results": {"notes": ["Electrons: 0.66 mₑ in the ab plane and over 1000 along c, with a harmonic mean of 1.00. Their density-of-states mass, with all bands and valleys, is 1.08 mₑ. At the edge's own wavevector, the next band of its spin lies 0.01 eV higher. Among the states within 0.1 eV of the edge, that vertical distance is no smaller.", "Holes: 1.47 mₑ in the ab plane and 260 along c, with a harmonic mean of 2.20. Their density-of-states mass, with all bands and valleys, is 3.12 mₑ. At the edge's own wavevector, the next band of its spin lies 0.07 eV lower. Among the states within 0.1 eV of the edge, that vertical distance falls to zero.", "The gap of these bands, 0.80 eV, is well under HSE06's, 1.64, but HSE06 can overstate the gaps of such compounds, so either may be the nearer.", "The remaining notes are on the crystal's structure and ground state.", "Without a U, the gap in r²SCAN of a compound with moments on an open d shell can be several times too narrow."]}, "run_times": {"this_property": ["r²SCAN single point with band energies, 14 runs (80 atoms, 50 k-points, spin-polarised): from 2.4 min (bands at 1 k-point) to 29 min (bands at 80 k-points) on 16 vCPUs, summing to 2.9 h.", "BoltzTraP2, band interpolation and Boltzmann transport (80 atoms, 74 bands, 227 irreducible k-points): 6 s on 4 vCPUs (AMD EPYC).", "Together these used 46 vCPU-hours."]}}